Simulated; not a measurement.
{"formula": "NaBa4Sb3O12", "space_group": "Im-3m", "property": "self-trapping of a carrier as a small polaron", "of": {"carrier": "electron"}, "method": {"name": "r²SCAN supercell at one k-point, searched from several distortions in PBEsol, with the carrier's self-interaction avoided by taking its energy from an orbital of the distorted, neutral cell and its forces from a run with a twentieth of it, and corrected for the cell's size", "program": "VASP 6.6.1, with our DFT code for the permittivities, and pydefect 0.10.1 for the correction", "known_error": "In 34 cases in oxides and halides, of which only three were free holes, it agreed with measurement on whether a carrier traps itself."}, "notes": ["A starting distortion around a single atom was calculated for Sb, and for no other element.", "Only a few of the crystal's bonds and sites were distorted, so a trap elsewhere isn't ruled out.", "The values leave out spin–orbit coupling.", "The remaining notes are on the crystal's structure and ground state.", "The gap in r²SCAN is typically 20 to 30% too narrow, by our tests."], "structure": {"cell": {"a": 8.3}, "sites": [["Na", "2a", 0, 0, 0], ["Ba", "8c", 0.25, 0.25, 0.25], ["Sb", "6b", 0, 0.5, 0.5], ["O", "12d", 0.25, 0, 0.5], ["O", "12e", 0.2724, 0, 0]], "relaxed_in": "r²SCAN", "starting_structure": "a measured one from the Crystallography Open Database"}, "values": {"trapping_energy_eV": 0.0}, "ground_state": {"method": "r²SCAN", "program": "our DFT code", "energy_above_hull_meV_per_atom": 0, "magnetic_order": "none"}, "notes_on_the_results": {"notes": ["The supercell has 80 atoms, and its images lie 11.7 Å apart. In that cell, at one mean-value k-point, away from Γ, VASP relaxed two starting distortions with PBEsol, in which none bound the electron, and then the likeliest of them with r²SCAN. In r²SCAN, at that k-point, the undistorted cell's lowest empty orbital is 53% on O and 42% on Sb, counting only what lies within spheres about the atoms, which would miss much of it if it is s-like.", "No self-trapped electron was found. Held on and around one Sb (one with 6 O neighbours), it costs 0.39 eV more than a free electron at the conduction-band bottom, and is on the verge of spreading out. So the trapping energy is given as 0. A large polaron, wider than the cell, isn't ruled out."]}, "run_times": {"this_property": ["Our DFT code, r²SCAN single point (20 atoms, 32 k-points): 13 s on 4 vCPUs (Intel Xeon).", "Our DFT code, r²SCAN DFPT Γ-point phonons, permittivity and Born charges with their ground state (20 atoms, 4×4×4 k-mesh, further k-points of its own for the field's response): 60 s on 16 vCPUs (Intel Xeon).", "pydefect, finite-size charge corrections, 3 runs: 2 to 3 s each on 4 vCPUs (AMD EPYC), summing to 8 s."]}}